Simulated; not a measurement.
{"formula": "PdAu3Zn8", "space_group": "P1", "property": "orbital make-up of the electronic states", "method": {"name": "r²SCAN, with Löwdin's projections of the states", "program": "our DFT code", "known_error": "In our tests on 61 crystals, our DFT code and VASP agreed within 0.05 eV on a centre and 1 point on a share nine times in ten, but another choice of orbitals often changes a share by 10 to 60% of itself, and typically moves a centre by 0.1 eV, or by 0.3 for an early metal's d and 0.7 for a metal's p."}, "notes": ["Our DFT code projects the states on free atoms' orbitals, made orthogonal by Löwdin's method, and our own script averages over energy, so counts and shares are approximate.", "A shell's centre is the mean energy of the middle 80% of its filled states, over all its element's atoms, and its marks are the means around their 10% and 90% points. Its count includes its share of the bonds, so a formally empty shell has one too.", "In our tests against measurement (in arXiv:1505.05245 and arXiv:2007.11150), r²SCAN put the d states of Zn and Cd 1.6 to 3.2 eV too high.", "Energies are from the Fermi level, and states are counted down to −12 eV, or −17 for Zn 3d. A shell may have gaps between its marks, so its centre is a mean and needn't be a level. Weight in a distant band can pull a mark far out, and the centre too.", "Densities of states are of both spins, and are converged to about 5%, except beside narrow peaks and in dips. Those at the Fermi level are averaged over about 0.1 eV, so beside a steep edge they take in its tail.", "These states are calculated without spin–orbit coupling, which would split Au 5d."], "caution": "Some of these results are doubtful; see the notes after them.", "values": {"filled_shells": {"Pd 4d": {"electrons_per_atom": 9.6, "centre_eV": -3.41, "lower_mark_eV": -6.0, "upper_mark_eV": -2.1}, "Au 5d": {"electrons_per_atom": 9.8, "centre_eV": -5.24, "lower_mark_eV": -7.2, "upper_mark_eV": -3.7}, "Zn 3d": {"electrons_per_atom": 10.0, "centre_eV": -7.69, "lower_mark_eV": -8.2, "upper_mark_eV": -6.9}}, "states_at_the_fermi_level_per_eV_per_atom": 0.25, "mean_states_per_eV_per_atom_in_ranges_from_the_fermi_level": {"−1.5 to 0 eV": 0.29, "−0.3 to 0 eV": 0.25, "0 to 0.3 eV": 0.26, "0 to 1.5 eV": 0.26}, "shares_at_the_fermi_level_percent": {"Au 5d": 6, "Pd 4d": 5, "Zn 3d": 1, "the rest": 88}, "states_at_the_fermi_level_per_eV_per_atom_of_its_element": {"Pd 4d": 0.15, "Au 5d": 0.059, "Zn 3d": 0.005}}, "structure": {"cell": {"a": 5.455, "b": 6.378, "c": 6.834, "alpha": 110.38, "beta": 106.8, "gamma": 106.82}, "sites": [["Pd", "1a", 0, 0, 0], ["Au", "1a", 0.472, 0.9602, 0.9621], ["Au", "1a", 0.5137, 0.4824, 0.2185], ["Au", "1a", 0.7905, 0.25, 0.7446], ["Zn", "1a", 0.193, 0.7026, 0.1074], ["Zn", "1a", 0.2243, 0.1576, 0.7455], ["Zn", "1a", 0.3603, 0.2083, 0.4221], ["Zn", "1a", 0.4695, 0.7642, 0.566], ["Zn", "1a", 0.6265, 0.5928, 0.9066], ["Zn", "1a", 0.8146, 0.9839, 0.3455], ["Zn", "1a", 0.9396, 0.6251, 0.6272], ["Zn", "1a", 0.9633, 0.394, 0.2386]], "relaxed_in": "r²SCAN", "starting_structure": "a calculated one from the Alexandria database"}, "ground_state": {"method": "r²SCAN", "program": "our DFT code", "energy_above_hull_meV_per_atom": 82, "magnetic_order": "none"}, "notes_on_the_results": {"notes": ["Within 1.5 eV of the Fermi level the density of states, per eV and atom and averaged over about 0.1 eV, is highest (0.32) at −1.00 eV. Within 1.5 eV of the Fermi level it is lowest (0.23) at the upper end of that range.", "The rest of the states lies in shells that aren't named, such as most elements' outer s, or in no orbital, as between the atoms. At the Fermi level it is so large that the named shells are a poor description. Most metals' empty p shells aren't projected on, so their neighbours' counts and shares take in part of that weight."]}, "run_times": {"this_property": ["Our DFT code, r²SCAN single point with density of states (12 atoms, 336 k-points, 2,016-point k-mesh for the density of states): 3.3 min on 16 vCPUs (Intel Xeon)."]}}